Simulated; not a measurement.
{"step": "CH2CCH* → CHCCH* + H*", "face": "HfN(100)", "about": "Part of a network of reactions for the thermal atomic layer deposition of HfN on itself. The slab was cut from the crystal at rev-vdW-DF2's lattice (a = 4.529 Å), and is 6.9 Å thick, with its lowest 50% of atoms held and Hf and N outermost. In rev-vdW-DF2 it had the lowest surface energy of 6 endings with the film's own formula, of 6 low-index faces that aren't polar, each in its smallest cell. In rev-vdW-DF2's tests of this slab with Cl, CO and an adatom, a finer k-mesh than the energies' moved an energy of adsorption by up to 0.02 eV (1.1%), a wider cell (where the site was the same) by 0.01 eV (0.6%), and more held layers by 0.07 eV (3.0%), where the percentages are of those energies' mean size. Its low work function can bring the program's warning of density in the vacuum, but 7.5 Å more vacuum moved the energies of NH₃, NH₂ and Br by at most 0.001 eV (0.1% of their binding). Vibrations are taken on a rigid slab, so by the reduced mass the stretch of a bond to one of its N, other than H's, can be a quarter or more too low.", "method": "Plane-wave PAW DFT in our DFT code. rev-vdW-DF2 made the structures and vibrations, from starts that learned potentials proposed, and r²SCAN+rVV10, optB88-vdW and RPBE are single points on those structures. optB88-vdW is close kin to rev-vdW-DF2, so their agreement shows little, and RPBE has no dispersion, so it binds large fragments too weakly. A star marks what is adsorbed. Each fragment is alone in its cell on a clean face, where a film that grows is crowded and rough. Energies are electronic, with no zero-point energy unless they say so. The slab is Hf40N40, with its lowest 40 atoms held, in a cell of 1.03 nm² by 22.5 Å, with a dipole correction. Its k-mesh is 2×2 shifted for structures and 3×3 for energies, which are extrapolated from a Gaussian smearing of 0.2 eV. Each energy had a search for lower electronic states. rev-vdW-DF2's also tested for a magnet, and the other methods have spin only where it found one. Wavenumbers are with the slab held still, so by the reduced mass the stretch of a bond to one of its atoms is too low, by up to about half where that atom is much the lighter. Reactants and products are each at their lowest found, and apart, from runs that aren't among those timed here. Atoms count as bonded within 1.22 times the sum of their covalent radii plus 0.1 Å, and hollows of different stacking aren't told apart.", "search": "The learned potential PET-MAD began 18 scans and 40 guesses with the bonds half made, and refined the lowest, which it also tried at 24 other places. Another learned potential climbed from 32 copies of the lowest tops. DFT tried 3 of the lowest paths, and a lower one may exist. Moves between sites and conformers are taken to be faster than the step. One calculator jumped between all these structures, which is the likely cause of any warning on its trajectory's energy.", "known_errors": ["Against 15 barriers of small molecules on Ru, Rh, Ir and NiAl, derived from measurements (three are those of functionals that match molecular beams, one of them RPBE), the mean absolute error was 0.41 eV (46% of the mean size) in rev-vdW-DF2, 0.50 (55%) in r²SCAN+rVV10, 0.35 (39%) in optB88-vdW and 0.16 (18%) in RPBE. On average rev-vdW-DF2 put the 7 from the gas 0.56 eV (77%) too low, the 5 splittings on the surface 0.29 eV (31%) too low and the 3 recombinations 0.28 eV (22%) too high. In rev-vdW-DF2, 29 differences between them of over 0.2 eV (0.87 on average) were 58% off, and 86% had the right sign. So rev-vdW-DF2 missed our pass mark (0.2 eV and 25%, with differences under 50% off and 85% right in sign). RPBE met it. Trends between faces are barely tested. No measured case had a halogen, a precursor or a large ligand, or was on Mo or a silicide.", "A random 162 steps were searched again on PET-MAD alone, about three times as hard and from another seed. In rev-vdW-DF2 its top was over 0.1 eV lower (about 14% of a typical barrier) in 24, and that much higher in 11. Only 10 of the lower ones were converged saddles that lead to the products, and those were at most 0.5 eV lower.", "As a test of the program alone, VASP made r²SCAN+rVV10 single points on the same structures for 1099 steps of smaller fragments without spin. Its barriers differed from our DFT code's by a mean 0.004 eV (0.6% of their mean size), and by at most 0.03."], "outcome": "The top is a saddle that was converged on DFT's forces, with a negative curvature along its mode. DFT relaxations from its two sides gave the structures before and after it. Those could stop at 0.05 eV/Å, so either may be a shelf and no true minimum.", "top_above_the_reactants_eV": {"rev-vdW-DF2": 1.25, "r²SCAN+rVV10": 1.17, "optB88-vdW": 1.2, "RPBE": 1.37, "range": "0.20 eV, 16% of their mean size (0.08 eV without RPBE)"}, "reaction_energy_eV": {"rev-vdW-DF2": 0.26, "r²SCAN+rVV10": -0.05, "optB88-vdW": 0.11, "RPBE": 0.13, "range": "0.31 eV, 225% of their mean size (0.31 eV without RPBE)", "signs": "differ"}, "rates": {"about": "By transition-state theory, at kT/h over the highest in free energy of the top and the two sides, with no tunnelling, diffusion or count of equivalent paths. Where two fragments meet, a constant is per site, and is to be multiplied by both coverages. The adsorbate's atoms vibrate harmonically on a rigid slab, with imaginary modes and those under 50 cm⁻¹ raised to that, which understates the entropy of what is loosely bound.", "°C": [200, 300, 400], "forward": {"rev-vdW-DF2_zero_point_change_to_the_top_eV": -0.18, "rev-vdW-DF2_prefactor_over_the_top_at_300_°C_per_s": "4.2e+12", "log10_rate_constant_per_s": {"rev-vdW-DF2": [1.1, 3.2, 4.6], "r²SCAN+rVV10": [2.0, 3.9, 5.3], "optB88-vdW": [1.7, 3.6, 5.0], "RPBE": [0.0, 2.2, 3.8], "range": [2.0, 1.7, 1.5], "range_without_RPBE": [0.9, 0.7, 0.7]}}, "backward": {"rev-vdW-DF2_zero_point_change_to_the_top_eV": -0.02, "rev-vdW-DF2_prefactor_over_the_top_at_300_°C_per_s": "4.5e+12", "log10_rate_constant_per_s": {"rev-vdW-DF2": [2.2, 4.1, 5.4], "r²SCAN+rVV10": [-0.1, 2.1, 3.7], "optB88-vdW": [1.2, 3.2, 4.6], "RPBE": [-0.3, 2.0, 3.6], "range": [2.5, 2.1, 1.8], "range_without_RPBE": [2.3, 2.0, 1.7]}}}, "in_rev-vdW-DF2": {"apart": {"CH2CCH*": "C to 1 Hf (×2)", "CHCCH*": "C to 1 Hf (×2); C to 2 Hf", "H*": "H to 1 Hf"}, "along_the_path": {"before": {"eV_against_the_top_on_the_structures_mesh": -1.21, "parting_C4–H5_Å": 1.1, "bonded": "C to 1 Hf (×2)"}, "top": {"eV_against_the_top_on_the_structures_mesh": 0.0, "parting_C4–H5_Å": 1.65, "bonded": "C to 1 Hf (×2); C to 2 Hf; H to 1 Hf"}, "after": {"eV_against_the_top_on_the_structures_mesh": -0.82, "parting_C4–H5_Å": 3.69, "bonded": "C to 1 Hf (×2); C to 2 Hf; H to 1 Hf"}}, "at_the_top": {"bonds_to_the_slab_Å": {"C1–Hf(s)": [2.29], "C3–Hf(s)": [2.77], "C4–Hf(s)": [2.35, 2.77], "H5–Hf(s)": [2.0]}, "own_bonds_Å": {"C1–H2": 1.1, "C1–C3": 1.31, "C3–C4": 1.34, "C4–H6": 1.09}, "bader_charge_e": -1.31, "bader_charges_e": {"C1": -0.36, "H2": 0.04, "C3": -0.38, "C4": -0.32, "H5": -0.34, "H6": 0.05}, "work_function_eV": {"clean": 2.87, "with_it": 3.46}, "d_band_centre_of_the_bonded_atoms_when_clean_eV": 1.44, "largest_move_of_a_slab_atom_Å": 0.28, "wavenumbers_cm-1": "964i 124 153 199 291 346 421 522 562 578 772 915 973 1101 1344 1733 2988 3039", "structure_Å": "C1 0.00 0.00 2.30; H2 0.21 0.78 3.04; C3 0.64 -1.15 2.32; C4 1.49 -2.15 2.09; H5 3.09 -1.76 2.09; H6 1.55 -3.05 2.71; Hf(s) -0.54 0.30 0.09; Hf(s) 0.51 -2.69 0.02; Hf(s) 3.41 -1.74 0.12"}}, "run_times": ["a search for a fragment's poses with the learned potential PET-MAD (86 atoms): 396 s on 16 vCPUs (AMD EPYC).", "a search for a step's saddles with the learned potential PET-MAD (86 atoms): 1,067 s on 16 vCPUs (Intel Xeon).", "rev-vdW-DF2 search for a saddle and its ends in our DFT code, with the learned potential PET-MAD choosing the steps, 2 runs (86 atoms): 936 to 1,357 s each on 16 vCPUs (AMD EPYC, Intel Xeon).", "rev-vdW-DF2 relaxation of a slab in our DFT code (80 atoms): 41 s on 16 vCPUs (AMD EPYC).", "rev-vdW-DF2 single point on a slab in our DFT code, with a search for lower electronic states, 3 runs (80 to 86 atoms): 29 to 1,097 s each on 16 vCPUs (AMD EPYC, Intel Xeon).", "r²SCAN+rVV10 single point on a slab in our DFT code, with a search for lower electronic states, 2 runs (80 to 86 atoms): 187 to 399 s each on 16 vCPUs (AMD EPYC, Intel Xeon).", "optB88-vdW single point on a slab in our DFT code, with a search for lower electronic states, 2 runs (80 to 86 atoms): 80 to 164 s each on 16 vCPUs (AMD EPYC, Intel Xeon).", "RPBE single point on a slab in our DFT code, with a search for lower electronic states, 2 runs (80 to 86 atoms): 51 to 78 s each on 16 vCPUs (AMD EPYC, Intel Xeon).", "searches for saddles and their ends with a learned potential, and not DFT (86 atoms): 19 s on one shared H100.", "rev-vdW-DF2 force constants of an adsorbate by finite differences in our DFT code (86 atoms): 860 s on 16 vCPUs (AMD EPYC)."]}